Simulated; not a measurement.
{"formula": "Rb2WO4", "space_group": "C2/m", "property": "point defect", "of": {"defect": "Nb on W's site"}, "method": {"name": "r²SCAN supercell at one k-point, searched from several starting structures in PBEsol, relaxed in VASP, given its energies by single points in our DFT code, corrected for its size, and set against HSE06's band edges", "program": "VASP 6.6.1 for the supercells' structures, with our DFT code for their energies, our DFT code for the band edges and the permittivity, and pydefect 0.10.1 for the correction", "known_error": "Twenty-four acceptors' levels were 0.26 eV from measured ones on average, and mostly too deep, and localised holes were up to 0.8 eV too deep; formation energies were 0.5 eV off for Schottky and Frenkel pairs, nearly all in halides, and a like calculation of neutral oxygen vacancies was 0.8 eV off. All those tests but the oxygen vacancies' had VASP's energies for the supercells, and not our DFT code's. The cells weren't relaxed again in our DFT code, which would usually change the energies only slightly. A capture's relaxation and emission peak are more sensitive to that."}, "notes": ["Charges from +3 to −1 were calculated, in a supercell of 56 atoms whose images lie 10.1 Å apart. There, at one mean-value k-point, away from Γ, VASP relaxed 21 defect structures with PBEsol, and then, with r²SCAN, the best at each charge that the defect held. A relaxation stops, often at its first step in the second functional, once it is predicted to gain under 4 meV more in the first or 8 meV in the second, and that gain is counted. One that runs out of steps may have up to 50 meV left. The size correction (after Kumagai and Oba) uses a static permittivity of 5.0 to 8.0 by axis.", "Where Nb has a partly filled d or f shell, its levels are less sure, since r²SCAN misplaces such a shell.", "The remaining notes are on the crystal's structure and ground state.", "In a wide-gap oxide of Ti, V, Nb, Ta, Mo or W, the gap in r²SCAN is typically 0 to 15% below the measured edge of absorption, by our tests."], "structure": {"cell": {"a": 12.874, "b": 6.27, "c": 7.874, "beta": 115.82}, "sites": [["Rb", "4i", 0.0104, 0, 0.2368], ["Rb", "4i", 0.3444, 0, 0.2553], ["W", "4i", 0.3257, 0, 0.7774], ["O", "4i", 0.1746, 0, 0.6258], ["O", "4i", 0.4097, 0, 0.6472], ["O", "8j", 0.1421, 0.2681, 0.0782]], "relaxed_in": "r²SCAN", "starting_structure": "a measured one from the Crystallography Open Database"}, "values": {"host_band_gap_eV": 6.17, "stable_charges": [1, 0, -1], "further_charges_may_be_stable": true, "transition_levels": [{"charges": "+1/0", "above_valence_band_eV": null, "below_conduction_band_eV": null}, {"charges": "0/-1", "above_valence_band_eV": 2.53, "below_conduction_band_eV": 3.65, "kind": "hole localised at the defect"}], "formation_energy_with_fermi_level_at_valence_band_top_eV": {"+1": null, "0": 1.3, "-1": 3.83}, "formation_energy_with_fermi_level_in_mid_gap_eV": 0.74, "growth_for_these_energies": {"favours_the_defect": "most", "chemical_potentials_from_elements_at_0_K_eV": {"Nb": -8.27, "W": -8.02}, "in_equilibrium_with": ["O₂ gas at 1000 K and 1 bar", "solid Rb₃NbO₄ from Alexandria", "solid RbNbO₃ from the Materials Project"]}, "unpaired_electrons": {"+1": null, "0": 1, "-1": 0}, "capture_of_a_carrier": {"charge_before": 0, "captures": "electron", "zero_phonon_line_eV": 3.65, "relaxation_energy_eV": 0.84, "mean_phonon_energy_meV": 54, "huang_rhys_factor": 15.7, "classical_barrier_to_nonradiative_capture_eV": 2.33, "emission_peak_if_radiative_eV": 2.8, "emission_width_at_300_K_eV": 0.57}}, "ground_state": {"method": "r²SCAN", "program": "our DFT code", "energy_above_hull_meV_per_atom": 0, "magnetic_order": "none"}, "notes_on_the_results": {"notes": ["Aligned by the mean electrostatic potential, HSE06's valence-band top lies 0.71 eV below r²SCAN's, and its conduction-band bottom 0.23 eV above r²SCAN's, whose gap is 5.24 eV with the supercell's settings. These values leave out spin–orbit coupling, which hardly changes the ground state's gap. Unless it is said below, a deep level stays put while those edges move, so its depth changes by that edge's shift.", "The formation energies and levels are from single points in our DFT code with r²SCAN, at the same k-point, on the structures that VASP relaxed: the perfect cell's and the defect's at charges of +3, +2, +1, 0 and −1, and also as the trapped hole distorts it. The elements' energies are our DFT code's too, as the chemical potentials are. The structures, the spins, the orbitals that decide which states count and the relaxation that follows a capture are VASP's. So are r²SCAN's own gap and band edges above, and the energy by which the perfect crystal traps a carrier, which therefore compares only roughly with the energies here.", "The level (+1/0) isn't settled, since if the localised hole comes out too deep, it comes out too near the valence band. At the level (0/−1) the hole is localised on a single O (one with 1 Nb and 4 Rb neighbours). Its energy is taken from the orbital that it empties, in the distorted cell with that orbital filled, since r²SCAN would spread it out, and moves with the valence-band top from r²SCAN to HSE06.", "At a charge of −1, it has 4 O at 1.87 Å, where W had 4 O at 1.78 Å. At a charge of +1, it has 5 O at 1.81 to 2.10 Å, where W had 4 O at 1.78 Å, and lies 0.9 Å off the site, and 2 O atoms have moved 1.1 to 1.4 Å off their sites, and two O have formed a bond of 1.51 Å. At a charge of +2, with one unpaired electron and 88% of the atoms' spin on two O, it has 4 O at 1.78 to 2.14 Å, where W had 4 O at 1.78 Å (of which 1 O is now 2.17 Å away), and lies 0.9 Å off the site, and 2 O atoms have moved 1.2 to 1.3 Å off their sites, and two O have formed a bond of 1.38 Å. At a charge of 0 the defect has the localised hole. 64% of its orbital is on one O, with 32% in all on two more O nearby. The first O's bond to Nb, of 1.88 Å, lengthens by 0.07 Å, and its 4 bonds to Rb, of 2.76 to 3.22 Å, lengthen by between 0.10 and 0.22 Å.", "At a charge of 0 the defect can capture an electron from the conduction-band bottom, which frees 3.65 eV. The atoms then move, by 4.0 amu^½ Å in mass-weighted distance, and give 0.84 eV to phonons, so the emission peaks at 2.80 eV. Of that relaxation, 0.42 eV is the correction for the cell's size, mostly for the ions' polarisation beyond it. The motion and its forces are only those within the cell. By the forces that set off that motion, the phonons' mean energy is 54 meV, and so the Huang–Rhys factor is 16. That makes the band 0.50 eV wide at half its height in the cold, and 0.57 eV at 300 K. The two states' parabolas cross 2.3 eV up, which is the classical barrier to capture without light. Any error in HSE06's gap passes into these energies. Stiff modes rule the phonons' mean energy, so the Huang–Rhys factor is a lower bound. This isn't the light of a transition within Nb's own d or f shells, which wasn't calculated. The electron is taken from its band's edge, though by this method it first traps itself in this crystal, by 0.80 eV, which would lower the zero-phonon line by as much. In our tests in GaN, this method's emission peaks were 0.15 to 0.9 eV too low.", "At a charge of +2 the last hole lies on the host, is repelled by the defect, and is bound by less than the valence-band top moves from r²SCAN to HSE06, so that charge isn't counted. By this method a hole also traps itself in the perfect crystal, by 0.66 eV, so no more than the rest of its depth binds it to the defect. Whether a charge more positive than +1 is stable isn't known, since that turns on an energy that this method can't give.", "O₂ is taken as no richer than at 1000 K and 1 bar, and all else is at 0 K. With the Fermi level near enough to the valence-band top, or less than 2.34 eV below the conduction-band bottom, its energy is below zero, so it would form until it had pushed the Fermi level back.", "The charge 0 may not be stable, since its hole moves with a band edge that may lie far beyond HSE06's. This Nb has no valence electron left to give once the defect's charge is −1, so at +1 the further holes are on the host's atoms. Only the nearest neighbours are listed, so longer bonds may be left out. In such a compound of W, HSE06's gap may be too wide as well as too narrow, and the levels' depths err with it. The edges' error also passes into the formation energies of charged states, and of those with a shallow or localised carrier.", "With two or more holes, this defect may have a lower structure than the search found, since two O atoms can then bond, and not every pair was tried. So the values that this is likeliest to change aren't given, and the others are for the structures that were found."]}, "run_times": {"this_property": ["Our DFT code, r²SCAN single point (14 atoms, 36 k-points): 11 s on 4 vCPUs (Intel Xeon Platinum 8259CL).", "Our DFT code, HSE06 single point with band energies (14 atoms, 3×3×3 k-mesh, bands at 3 k-points): 88 s on 16 vCPUs (Intel Xeon).", "Our DFT code, r²SCAN single point with band energies (14 atoms, 75 k-points, bands at 4 k-points): 16 s on 4 vCPUs (Intel Xeon 6975P-C).", "Our DFT code, r²SCAN DFPT Γ-point phonons, permittivity and Born charges with their ground state (14 atoms, 36 k-points, further k-points of its own for the field's response): 51 s on 4 vCPUs (Intel Xeon 6975P-C).", "pydefect, finite-size charge corrections, 30 runs: 1 to 3 s each on 4 vCPUs, summing to 57 s.", "Our DFT code, r²SCAN single point, 7 runs (56 atoms, 1 k-point): from 37 s to 2.3 min (spin-polarised) on 4 vCPUs (Intel Xeon), summing to 8.0 min.", "Our DFT code, r²SCAN single point with band energies (14 atoms, 75 k-points, bands at 14 k-points): 30 s on 4 vCPUs (Intel Xeon).", "Its runs, timed or not, include those on the perfect crystal, and any on an element, but not those behind its hull of competing phases."]}}